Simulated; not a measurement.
{"property": "XPS core-level shifts at a defect", "host": "wurtzite AlN", "formula": "AlN", "space_group": "P6_3mc", "defect": "Ge on a site of Al next to O on a site of N", "symbol": "Ge_Al–O_N(-2)", "charge": -2, "series": ["Core-level shifts of Ge in wurtzite AlN", "Core-level shifts of O in wurtzite AlN", "Core-level shifts of the host's atoms around a guest on a site of Al next to O on a site of N in wurtzite AlN"], "method": "Every value is calculated by DFT, and not measured, in the plane-wave PAW program VASP 6.6.1. The cell has 160 sites, on a lattice from r²SCAN in our DFT code, with one mean-value k-point, a cutoff of 410 eV, a finer grid for the density than usual and the PAW files Al_GW, Ge_d_GW, N and O. The start is the lowest state of this charge in an earlier search of many sites, shapes and spins, in r²SCAN and HSE06. Its relaxation is in the meta-GGA r²SCAN, as a closed shell. That state's bonds, charges and core levels are used to choose at most three atoms, within 5.5 Å of the defect. On that structure, r²SCAN, the screened hybrid HSE06 and the GGA PBEsol give each one's binding energy as the difference of two total energies (ΔSCF), without and with a whole core hole. Its electron leaves the cell, the valence electrons relax, and the atoms and the other core electrons are held. The hole has no spin, and there is no spin–orbit coupling. Such an energy holds a constant of the PAW file, so only its shift is given, from a reference in the same supercell. Our own code aligns each cell with the perfect one by its far atoms' core levels, and takes out the potential of a charged defect's images, as Kumagai and Oba's point charges (Phys. Rev. B 89, 195205) in the crystal's calculated static permittivity. Bader charges are from critic2, with the smooth valence density summed in the whole density's basins, so they can differ from all-electron ones. The warm-ups start from neutral atoms' density, which in a charged cell draws a harmless warning from VASP's mixer (BRMIX).", "definitions": "A positive shift is to a higher binding energy. It's that between two peaks of one sample, with one Fermi level, in the limit of few defects. A defect that moves the Fermi level also moves all the peaks together, which isn't counted. A charged defect's own potential is counted, with no screening by free carriers or by a nearby defect of the other sign. The initial-state part is from the Kohn–Sham core level in the ground state, and the screening part is the rest, which is negative where the electrons screen the hole better than at the reference. The final state is the one that an SCF with a closed shell reached, and there are no satellites, widths or intensities. Few atoms lie beside a dilute defect, so a shift doesn't show that its peak could be seen. A small v is a vacancy.", "lab_check": "This method missed its lab check, whose mark was a mean miss of 25%. On 36 shifts of a host's atom with one or two known bonds changed, r²SCAN's mean miss was 0.63 eV, or 56% of the measured shifts' mean size (59% in HSE06 and 52% in PBEsol). Of the 34 that were measured at 0.3 eV or more, it gave 33 the right sign and 1 almost no shift, but it gave the smaller shift of Si–H in silicon the wrong sign. All are lines of O, C, Si, Ge or As, so no metal's line was checked, and none was measured at a lone defect in a bulk crystal. They are of the same bond at a surface, at an interface or in a film, where its strain, screening and charge differ. Our shift was too large in 13 of the 14 where our defect was charged (mostly O–H), and too small in 15 of the 22 where it was neutral. On 6 shifts between two forms of a guest, mostly in heavily doped or implanted samples, r²SCAN's mean miss was 2.55 eV (89%), with every sign right. Most of that miss is from two shifts in SiO₂ between forms of opposite charge, which it made about 2.5 times too large.", "known_error": "In our tests in r²SCAN, a cell about twice as large moved 35 shifts at 16 charged defects by a mean 0.02 eV (1.5% of their mean size) and at most 0.08, and 12 shifts at 6 neutral ones by a mean 0.04 eV (6%) and at most 0.15, at a deep defect in silicon. A cutoff of 600 eV with harder PAW files for the light elements moved 20 shifts by a mean 0.01 eV (0.7%). Like atoms' core levels in the perfect cells differ by up to 0.04 eV, and mostly by under 0.01, so a shift of under 0.1 eV means little. Searching 61 defects again, with three times the random moves, found a lower state at 7 of their 183 stable charges (4%).", "notes": ["In our tests on a few gas molecules, the frozen core of this PAW file for Al put two Al 2p shifts a mean 0.15 eV (12%) off all-electron ΔSCF's in PySCF."], "lines": [{"line": "Ge 2p", "atom": "Ge1", "which": "the defect's own Ge", "neighbours_in_r²SCAN": "3 N at 2.11 to 2.52 Å and 2 Al at 2.70 Å", "Bader_charge_in_r²SCAN_e": -0.12, "against": "the line of Ge_Al(+1) in the same crystal", "shift_eV": {"r²SCAN": -4.66, "HSE06": -4.63, "PBEsol": -4.35}, "agreement_between_methods": "The three methods agree on the sign. They span 0.31 eV, or 7% of their mean size.", "parts_in_r²SCAN_eV": {"initial_state": -4.07, "screening": -0.59}, "alignment_and_images_included_in_r²SCAN_eV": -1.16, "reference_sites_in_r²SCAN": [{"neighbours": "4 N at 1.87 to 1.88 Å", "Bader_charge_e": 2.03}]}, {"line": "O 1s", "atom": "O2", "which": "the defect's own O", "neighbours_in_r²SCAN": "3 Al at 1.78 to 1.80 Å", "Bader_charge_in_r²SCAN_e": -1.74, "against": "the line of O_N(+1) in the same crystal", "shift_eV": {"r²SCAN": -3.09, "HSE06": -3.07, "PBEsol": -2.96}, "agreement_between_methods": "The three methods agree on the sign. They span 0.13 eV, or 4% of their mean size.", "parts_in_r²SCAN_eV": {"initial_state": -3.23, "screening": 0.14}, "alignment_and_images_included_in_r²SCAN_eV": -1.17, "reference_sites_in_r²SCAN": [{"neighbours": "4 Al at 1.95 to 1.98 Å", "Bader_charge_e": -1.74}]}, {"line": "Al 2p", "atom": "Al3", "which": "the Al whose bonds the defect changes most, or one of several such, which is on or near a site of its own, 1.8 Å from the nearest part of the defect", "neighbours_in_r²SCAN": "1 O at 1.78 Å and 3 N at 1.88 Å", "Bader_charge_in_r²SCAN_e": 2.43, "against": "the line of Al in the perfect crystal", "shift_eV": {"r²SCAN": -0.41, "HSE06": -0.4, "PBEsol": -0.44}, "agreement_between_methods": "The three methods agree on the sign. They span 0.04 eV, or 10% of their mean size.", "parts_in_r²SCAN_eV": {"initial_state": -0.48, "screening": 0.07}, "alignment_and_images_included_in_r²SCAN_eV": -0.74, "reference_sites_in_r²SCAN": [{"neighbours": "4 N at 1.89 to 1.90 Å", "Bader_charge_e": 2.41}]}], "structure_in_r²SCAN": {"shape": "One Ge lies 0.44 Å from a 4-fold site of Al, with 3 N at 2.11 to 2.52 Å and 2 Al at 2.70 Å. One O lies 0.62 Å from a 4-fold site of N, with 3 Al at 1.78 to 1.80 Å. Those two atoms are 2.93 Å apart. Of the host's other atoms, these have drawn together: N–Al from 3.08 to 2.00 Å.", "largest_force_eV_per_Å": 0.02, "triplet_above_the_closed_shell_at_this_structure_and_k_point_eV": 1.56, "nearest_and_most_shifted_atoms": {"columns": "atom, x, y and z (Å from the defect's middle), Bader charge (e), and initial-state shift (eV; Al 2p, Ge 2p, N 1s and O 1s) from its own site in the perfect crystal, or for one of the defect's own atoms from its reference", "rows": ["Ge1 -1.167 0.680 0.569 -0.12 -4.07", "O2 1.168 -0.679 -0.569 -1.74 -3.23", "Al3 0.738 -0.429 -2.279 +2.43 -0.48", "Al4 0.707 -2.189 0.295 +2.42 -0.35", "Al5 2.245 0.477 0.299 +2.42 -0.38", "N6 -2.569 -0.528 -0.448 -2.23 -1.40", "N7 -0.839 2.500 -0.450 -2.23 -1.43", "N8 -0.870 0.501 3.061 -2.38 -2.08", "Al9 -3.852 0.536 0.368 +2.41 -1.01", "Al10 -2.397 3.075 0.372 +2.41 -1.03", "N11 2.264 -3.135 -0.267 -2.41 -0.73", "N12 3.844 -0.389 -0.268 -2.41 -0.78", "N13 2.271 0.505 -2.821 -2.42 -0.67", "N14 0.691 -2.226 -2.823 -2.42 -0.65", "Al15 -0.911 2.319 2.915 +2.40 -0.97", "Al16 -2.463 -0.377 2.913 +2.41 -0.96", "N17 -0.871 2.420 4.826 -2.41 -1.22", "N18 -2.531 -0.462 4.823 -2.41 -1.20", "N19 0.803 -0.469 4.793 -2.41 -1.26"]}, "references": {"Ge_Al(+1)": "One Ge lies on a 4-fold site of Al, with 4 N at 1.87 to 1.88 Å.", "O_N(+1)": "One O lies on a 4-fold site of N, with 4 Al at 1.95 to 1.98 Å."}, "primitive_cell_Å": ["3.1071 0.0000 0.0000", "-1.5536 2.6908 0.0000", "0.0000 0.0000 4.9789"], "supercell_matrix": [[-4, 0, 0], [1, -2, 2], [2, 5, 0]], "nearest_image_Å": 12.4}, "run_times": ["r²SCAN relaxation in VASP, with core levels and a triplet's single point, 3 runs (160 atoms): 287 to 637 s each on 16 vCPUs (AMD EPYC, Intel Xeon).", "r²SCAN relaxation of the perfect cell in VASP, with core levels (160 atoms): 212 s on 16 vCPUs (AMD EPYC).", "r²SCAN single point in VASP, and its Bader charges in critic2, 4 runs (160 atoms): 374 to 614 s each on 16 vCPUs (AMD EPYC, Intel Xeon).", "r²SCAN single points without a core hole and with each, in VASP, from a semilocal warm-up, 5 runs (160 atoms): 282 to 832 s each on 16 vCPUs (AMD EPYC, Intel Xeon).", "HSE06 single point without a core hole, in VASP, from a semilocal warm-up, 4 runs (160 atoms): 599 to 945 s each on 16 vCPUs (AMD EPYC).", "HSE06 single point with a core hole, in VASP, from a semilocal warm-up, 7 runs (160 atoms): 332 to 755 s each on 16 vCPUs (AMD EPYC, Intel Xeon).", "PBEsol single points without a core hole and with each, in VASP, from a semilocal warm-up, 5 runs (160 atoms): 110 to 349 s each on 16 vCPUs (AMD EPYC).", "PBEsol single point without a core hole, in VASP, from a semilocal warm-up (160 atoms): 184 s on 16 vCPUs (AMD EPYC)."]}